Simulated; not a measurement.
{"material": "Ta on N-terminated diamond(110)", "family": "contacts to diamond", "design": {"semiconductor": "diamond", "face": "(110)", "contact": "Ta", "termination": "N"}, "name": "Ta on N-terminated diamond(110)", "semiconductor": "diamond", "semiconductor_face": "(110)", "contact": "Ta", "contact_structure": "bcc", "contact_space_group": "Im-3m", "spin": "none, so any magnetic order is left out", "terminating_element": "N", "segregated_element": null, "method": "Periodic cells of alternating semiconductor and contact, each with two interfaces and its own orientation of the contact, which takes the strain. The learned potential PET-MAD chose each cell's endings and arrangement. Our DFT code then relaxed all but the semiconductor's middle in r²SCAN (PAW, 480 eV). A barrier joins r²SCAN's Fermi level to the bulk's HSE06 band edges through the electrostatic potential in that middle, with spin–orbit coupling in the valence edge. It and the interface energy are means of the cell's two interfaces. The interface energy is against the bulk semiconductor and the strained contact, whose strain energy is the learned potential's, at the chemical potentials given, which are in the middle of any range that is left free, and against the pure element for any added atoms. That with no reservoir has each cell at the potentials that favour it least, of those that the two crystals allow. A relaxation has settled once its forces are under 0.12 eV/Å and the next step promises under 0.03 eV, or once they are under 0.35 eV/Å and two steps have gained under 0.03 eV.", "check_against_measurements": {"summary": "This method failed its comparison with measurements on such contacts. Against published hole barriers of 38 contacts on bare or terminated diamond, it was 0.62 eV off (root mean square), and 0.31 eV too high on average. The difference between two contacts or terminations was 0.66 eV off, which ties with the 0.67 eV of predicting none. Compounds and interface energies are unchecked. That comparison came before terminated faces were made to keep their order, and a rerun of most of those cases was no better. The calculated gap is 5.30 eV, against a measured 5.47 (as quoted by Baumann and Nemanich, Journal of Applied Physics 83, 2072, 1998). So these values are this method's, and aren't known to be a real contact's.", "properties": {}}, "notes": ["every interface is clean and at 0 K; the search lets the outer 3 to 4 Å of each crystal mix, which for a reactive metal can take up most or all of the contact, as that may be only 11 Å thick", "the search is short and can miss the lowest arrangement, and the barriers have no image lowering or band bending", "the k-mesh is shifted to leave out the zone's centre, so states at a band's very edge aren't sampled; a negative barrier means that the Fermi level lies in the band, and its size is rough", "VASP supplied the band edges' small steps from the k-mesh to the true extrema, and the spin–orbit shift", "each face has one terminating atom for each of its outer atoms, and the search favoured arrangements that keep that layer on it under the contact"], "electron_barrier_eV": 2.58, "hole_barrier_eV": 2.71, "hse06_band_gap_eV": 5.3, "interface_energy_J_per_m2": 4.61, "interface_energy_with_no_reservoir_J_per_m2": 4.61, "values_are": "means over the cells", "cells_without_a_result": 0, "barrier_standard_error_eV": 0.1, "barrier_standard_error_is": "from the 0.17 eV by which such a contact's cells usually scatter", "chemical_potentials_against_the_elements_eV": {"C": 0.0, "Ta": 0.0}, "cells": [{"contact_face": "(110)", "contact_strains_percent": [3.7, -4.0], "area_angstrom2": 53.8, "formula": "C168N24Ta42", "electron_barrier_eV": 2.53, "hole_barrier_eV": 2.76, "interface_energy_J_per_m2": 4.63, "rough_electron_barriers_at_the_semiconductors_upper_and_lower_faces_from_the_field_in_its_middle_eV": [2.66, 2.4], "k_mesh": [4, 4, 1], "largest_force_eV_per_angstrom": 0.204, "relaxation_settled": true, "thickest_mixed_layer_angstrom": 0.0, "contact_atoms": 42, "contact_atoms_over_3.6_angstrom_from_the_semiconductors": 28, "structure_from_the_learned_potential": {"lattice_angstrom": [[0.0, 7.121, 0.0], [-7.553, -3.561, 0.0], [1.561, 4.205, 34.138]], "species": ["Ta", "Ta", "Ta", "Ta", "Ta", "Ta", "Ta", "Ta", "Ta", "Ta", "Ta", "Ta", "Ta", "Ta", "N", "N", "N", "N", "N", "N", "N", "N", "N", "N", "N", "N", "C", "C", "C", "C", "C", "C", "C", "C", "C", "C", "C", "C", "C", "C", "C", "C", "C", "C", "C", "C", "C", "C", "C", "C", "C", "C", "C", "C", "C", "C", "C", "C", "C", "C", "C", "C", "C", "C", "C", "C", "C", "C", "C", "C", "C", "C", "C", "C", "C", "C", "C", "C", "C", "C", "C", "C", "C", "C", "C", "C", "C", "C", "C", "C", "C", "C", "C", "C", "C", "C", "C", "C", "C", "C", "C", "C", "C", "C", "C", "C", "C", "C", "C", "C", "C", "C", "C", "C", "C", "C", "C", "C", "C", "C", "C", "C", "C", "C", "C", "C", "C", "C", "C", "C", "C", "C", "C", "C", "C", "C", "C", "C", "C", "C", "C", "C", "C", "C", "C", "C", "C", "C", "C", "C", "C", "C", "C", "C", "C", "C", "C", "C", "C", "C", "C", "C", "C", "C", "C", "C", "C", "C", "C", "C", "C", "C", "C", "C", "C", "C", "C", "C", "C", "C", "C", "C", "C", "C", "C", "C", "C", "C", "C", "C", "C", "C", "C", "C", "N", "N", "N", "N", "N", "N", "N", "N", "N", "N", "N", "N", "Ta", "Ta", "Ta", "Ta", "Ta", "Ta", "Ta", "Ta", "Ta", "Ta", "Ta", "Ta", "Ta", "Ta", "Ta", "Ta", "Ta", "Ta", "Ta", "Ta", "Ta", "Ta", "Ta", "Ta", "Ta", "Ta", "Ta", "Ta"], "cartesian_positions_angstrom": [[-6.45, 0.962, -14.889], [-0.052, 7.04, -14.883], [-2.18, 5.007, -14.849], [-4.329, 3.013, -14.819], [-3.262, 0.442, -14.821], [-1.047, 2.483, -14.788], [-5.44, -1.593, -14.808], [-2.751, 2.636, -12.583], [-0.534, 4.738, -12.578], [-5.962, 3.21, -12.581], [-1.614, 0.186, -12.439], [-3.795, -1.72, -12.446], [-4.948, 0.746, -12.352], [-6.952, -1.369, -12.317], [-5.188, -0.907, -11.164], [-2.817, -0.246, -10.767], [-3.558, 1.022, -10.774], [-0.908, 1.213, -10.745], [-6.346, 1.092, -10.646], [-5.31, 3.448, -10.634], [-2.78, 3.419, -10.61], [-3.463, 4.482, -10.605], [-1.014, 4.565, -10.594], [-7.436, 0.147, -10.548], [-6.378, -2.821, -10.5], [-0.063, 0.061, -10.502], [-5.036, -1.072, -9.618], [-2.55, -0.908, -9.471], [-1.208, 1.881, -9.482], [-3.754, 1.747, -9.488], [-5.082, 2.652, -9.447], [-3.738, 5.25, -9.407], [-6.329, 1.82, -9.413], [-1.227, 5.364, -9.417], [-2.533, 2.682, -9.41], [-6.296, -1.836, -9.371], [-7.498, -0.835, -9.361], [-0.045, 6.278, -9.329], [-5.039, -0.015, -8.28], [-3.782, 0.861, -8.238], [-2.516, 0.007, -8.224], [-1.257, 0.913, -8.202], [-6.293, 0.891, -8.187], [-3.768, 4.418, -8.16], [-5.032, 3.539, -8.17], [-2.508, 3.549, -8.155], [-1.255, 4.456, -8.154], [-6.296, -2.686, -8.125], [-7.533, 0.019, -8.132], [-7.567, -3.541, -8.118], [-5.036, -0.9, -6.954], [-3.786, 1.766, -6.943], [-2.518, -0.891, -6.936], [-3.779, 5.338, -6.925], [-5.036, 2.658, -6.918], [-1.265, 1.785, -6.927], [-6.29, 1.778, -6.916], [-2.521, 2.658, -6.912], [-1.265, 5.345, -6.906], [-6.29, -1.782, -6.9], [0.004, 2.666, -6.898], [-0.007, 6.229, -6.893], [-3.778, 0.885, -5.676], [-5.036, 0.005, -5.681], [-2.519, 0.004, -5.675], [-6.295, 0.891, -5.66], [-1.258, 0.89, -5.665], [-3.779, 4.451, -5.658], [-2.524, 3.56, -5.659], [-5.034, 3.56, -5.665], [-1.266, 4.449, -5.654], [-6.292, -2.675, -5.65], [-0.003, 3.562, -5.655], [-0.0, -0.001, -5.651], [-3.781, 1.782, -4.409], [-2.521, -0.89, -4.41], [-6.298, 1.78, -4.397], [-5.036, -0.893, -4.412], [-2.52, 2.668, -4.405], [-5.04, 2.67, -4.407], [-1.262, 1.78, -4.402], [-1.262, 5.346, -4.402], [-0.003, 2.67, -4.401], [-3.779, -1.777, -4.406], [-6.295, -1.779, -4.404], [-0.001, 6.233, -4.4], [0.0, 0.0, -3.147], [-1.259, 4.451, -3.147], [0.0, 3.561, -3.147], [-1.259, 0.89, -3.147], [-5.036, 3.561, -3.147], [-6.294, 0.89, -3.147], [-5.036, 0.0, -3.147], [-6.294, -2.67, -3.147], [-2.518, 3.561, -3.147], [-3.777, 0.89, -3.147], [-2.518, 0.0, -3.147], [-3.777, 4.451, -3.147], [-6.294, -1.78, -1.888], [0.0, 6.231, -1.888], [-6.294, 1.78, -1.888], [0.0, 2.67, -1.888], [-3.777, -1.78, -1.888], [-5.036, 2.67, -1.888], [-3.777, 1.78, -1.888], [-5.036, -0.89, -1.888], [-1.259, 5.341, -1.888], [-2.518, 2.67, -1.888], [-1.259, 1.78, -1.888], [-2.518, -0.89, -1.888], [-5.036, 0.0, -0.629], [-6.294, -2.67, -0.629], [-5.036, 3.561, -0.629], [-6.294, 0.89, -0.629], [-2.518, 0.0, -0.629], [-3.777, 4.451, -0.629], [-2.518, 3.561, -0.629], [-3.777, 0.89, -0.629], [0.0, 0.0, -0.629], [-1.259, 4.451, -0.629], [0.0, 3.561, -0.629], [-1.259, 0.89, -0.629], [-3.777, 1.78, 0.629], [-5.036, -0.89, 0.629], [-3.777, -1.78, 0.629], [-5.036, 2.67, 0.629], [-1.259, 1.78, 0.629], [-2.518, -0.89, 0.629], [-1.259, 5.341, 0.629], [-2.518, 2.67, 0.629], [-6.294, -1.78, 0.629], [-7.553, 2.67, 0.629], [-6.294, 1.78, 0.629], [-7.553, -0.89, 0.629], [-2.518, 3.561, 1.888], [-3.777, 0.89, 1.888], [-2.518, 0.0, 1.888], [-3.777, 4.451, 1.888], [0.0, 3.561, 1.888], [-1.259, 0.89, 1.888], [0.0, 0.0, 1.888], [-1.259, 4.451, 1.888], [-5.036, 0.0, 1.888], [-6.294, -2.67, 1.888], [-5.036, 3.561, 1.888], [-6.294, 0.89, 1.888], [-1.259, 5.341, 3.147], [-2.518, 2.67, 3.147], [-1.259, 1.78, 3.147], [-2.518, -0.89, 3.147], [-6.294, 1.78, 3.147], [-7.553, -0.89, 3.147], [-6.294, -1.78, 3.147], [-7.553, 2.67, 3.147], [-3.777, 1.78, 3.147], [-5.036, -0.89, 3.147], [-3.777, -1.78, 3.147], [-5.036, 2.67, 3.147], [-1.257, 4.446, 4.386], [-2.529, 0.001, 4.377], [-3.782, 0.882, 4.384], [0.002, 0.009, 4.393], [-6.292, 0.875, 4.396], [-2.519, 3.561, 4.4], [-5.042, 3.576, 4.402], [-1.25, 0.893, 4.399], [-5.035, -0.014, 4.43], [-6.303, -2.658, 4.436], [-7.546, -0.004, 4.438], [-3.782, 4.45, 4.436], [-1.274, 5.364, 5.592], [-0.002, 6.234, 5.618], [-6.291, 1.781, 5.611], [-2.538, -0.885, 5.614], [-5.041, 2.673, 5.616], [-3.782, 1.782, 5.609], [-2.5, 2.644, 5.644], [-1.234, 1.79, 5.672], [-3.778, 5.334, 5.751], [0.005, 2.678, 5.77], [-5.042, -0.921, 5.771], [-6.298, -1.769, 5.785], [-2.518, 0.026, 6.796], [-1.311, 4.519, 6.805], [-3.797, 0.901, 6.829], [-6.298, 0.931, 6.864], [-7.545, 3.53, 6.885], [-5.027, 3.512, 6.886], [-1.285, 0.894, 6.894], [-2.457, 3.499, 6.886], [-5.029, 0.032, 7.008], [-6.309, -2.744, 7.05], [-0.021, 3.724, 7.065], [-3.74, 4.293, 7.078], [-1.576, 5.374, 7.932], [-2.373, -0.752, 7.957], [-5.024, 2.55, 7.971], [-3.963, 1.728, 7.973], [-6.303, 1.839, 8.004], [-7.448, 2.646, 8.03], [-1.554, 1.575, 8.158], [-2.17, 2.804, 8.157], [-4.889, -0.332, 8.493], [-6.439, -2.411, 8.542], [-3.703, 4.489, 8.553], [0.003, 3.566, 8.595], [-2.952, 0.197, 9.694], [-3.803, 2.766, 9.755], [-1.709, 4.479, 9.765], [-0.451, 2.019, 9.829], [-4.982, -1.863, 9.867], [-6.09, 0.627, 9.906], [-7.036, 3.176, 9.994], [-1.214, -0.173, 12.149], [-2.233, 2.374, 12.224], [-4.387, 0.327, 12.219], [-3.29, 4.923, 12.252], [-0.106, 4.412, 12.252], [-5.414, 2.889, 12.269], [-6.559, -1.701, 12.292], [-6.006, 0.582, 14.572], [-7.089, 3.132, 14.575], [-1.692, 4.65, 14.588], [-3.847, 2.612, 14.59], [-0.622, 2.109, 14.585], [-2.76, 0.074, 14.555], [-4.923, -1.96, 14.589], [-0.07, 4.401, 16.96], [-1.152, -0.184, 16.966], [-3.306, 4.9, 16.952], [-5.469, 2.87, 16.977], [-2.226, 2.368, 16.968], [-4.384, 0.327, 16.951], [-6.548, -1.71, 16.948]]}, "structure_relaxed_in_r2scan": {"lattice_angstrom": [[0.0, 7.121, 0.0], [-7.553, -3.561, 0.0], [1.627, 4.282, 34.107]], "species": ["Ta", "Ta", "Ta", "Ta", "Ta", "Ta", "Ta", "Ta", "Ta", "Ta", "Ta", "Ta", "Ta", "Ta", "N", "N", "N", "N", "N", "N", "N", "N", "N", "N", "N", "N", "C", "C", "C", "C", "C", "C", "C", "C", "C", "C", "C", "C", "C", "C", "C", "C", "C", "C", "C", "C", "C", "C", "C", "C", "C", "C", "C", "C", "C", "C", "C", "C", "C", "C", "C", "C", "C", "C", "C", "C", "C", "C", "C", "C", "C", "C", "C", "C", "C", "C", "C", "C", "C", "C", "C", "C", "C", "C", "C", "C", "C", "C", "C", "C", "C", "C", "C", "C", "C", "C", "C", "C", "C", "C", "C", "C", "C", "C", "C", "C", "C", "C", "C", "C", "C", "C", "C", "C", "C", "C", "C", "C", "C", "C", "C", "C", "C", "C", "C", "C", "C", "C", "C", "C", "C", "C", "C", "C", "C", "C", "C", "C", "C", "C", "C", "C", "C", "C", "C", "C", "C", "C", "C", "C", "C", "C", "C", "C", "C", "C", "C", "C", "C", "C", "C", "C", "C", "C", "C", "C", "C", "C", "C", "C", "C", "C", "C", "C", "C", "C", "C", "C", "C", "C", "C", "C", "C", "C", "C", "C", "C", "C", "C", "C", "C", "C", "C", "C", "N", "N", "N", "N", "N", "N", "N", "N", "N", "N", "N", "N", "Ta", "Ta", "Ta", "Ta", "Ta", "Ta", "Ta", "Ta", "Ta", "Ta", "Ta", "Ta", "Ta", "Ta", "Ta", "Ta", "Ta", "Ta", "Ta", "Ta", "Ta", "Ta", "Ta", "Ta", "Ta", "Ta", "Ta", "Ta"], "cartesian_positions_angstrom": [[-6.507, 0.939, -14.883], [-0.063, 7.022, -14.866], [-2.242, 5.027, -14.862], [-4.37, 2.966, -14.882], [-3.271, 0.448, -14.843], [-1.108, 2.475, -14.793], [-5.44, -1.597, -14.829], [-2.801, 2.616, -12.583], [-0.615, 4.748, -12.621], [-5.977, 3.216, -12.614], [-1.635, 0.194, -12.464], [-3.815, -1.717, -12.447], [-4.962, 0.753, -12.394], [-6.914, -1.357, -12.348], [-5.174, -0.892, -11.123], [-2.818, -0.27, -10.79], [-3.553, 1.049, -10.802], [-0.939, 1.185, -10.722], [-6.358, 1.089, -10.653], [-5.348, 3.424, -10.649], [-2.724, 3.453, -10.616], [-3.477, 4.47, -10.602], [-1.011, 4.528, -10.584], [-7.429, 0.129, -10.555], [-6.39, -2.804, -10.53], [-0.072, 0.064, -10.516], [-5.038, -1.073, -9.63], [-2.559, -0.908, -9.487], [-1.204, 1.869, -9.469], [-3.75, 1.762, -9.514], [-5.086, 2.654, -9.456], [-3.738, 5.254, -9.405], [-6.33, 1.809, -9.422], [-1.228, 5.355, -9.428], [-2.525, 2.679, -9.41], [-6.301, -1.836, -9.38], [-7.5, -0.838, -9.361], [-0.052, 6.297, -9.344], [-5.044, -0.007, -8.29], [-3.791, 0.874, -8.252], [-2.522, 0.015, -8.236], [-1.262, 0.922, -8.193], [-6.295, 0.9, -8.185], [-3.776, 4.421, -8.159], [-5.037, 3.542, -8.172], [-2.508, 3.561, -8.162], [-1.252, 4.461, -8.159], [-6.299, -2.68, -8.134], [-7.53, 0.019, -8.135], [-7.573, -3.535, -8.123], [-5.032, -0.891, -6.968], [-3.778, 1.769, -6.947], [-2.519, -0.881, -6.945], [-3.776, 5.34, -6.929], [-5.031, 2.659, -6.923], [-1.262, 1.79, -6.919], [-6.289, 1.785, -6.916], [-2.516, 2.667, -6.922], [-1.266, 5.346, -6.911], [-6.288, -1.777, -6.909], [0.005, 2.676, -6.9], [-0.01, 6.234, -6.9], [-3.779, 0.885, -5.681], [-5.035, -0.0, -5.687], [-2.52, 0.002, -5.676], [-6.293, 0.89, -5.664], [-1.259, 0.889, -5.665], [-3.778, 4.451, -5.664], [-2.522, 3.558, -5.662], [-5.035, 3.559, -5.663], [-1.263, 4.451, -5.657], [-6.292, -2.668, -5.657], [-0.0, 3.561, -5.652], [0.001, -0.002, -5.651], [-3.777, 1.778, -4.412], [-2.52, -0.889, -4.41], [-6.293, 1.781, -4.405], [-5.033, -0.89, -4.413], [-2.52, 2.669, -4.405], [-5.033, 2.669, -4.406], [-1.26, 1.781, -4.405], [-1.263, 5.341, -4.403], [0.002, 2.669, -4.4], [-3.777, -1.781, -4.409], [-6.29, -1.781, -4.403], [-0.002, 6.231, -4.4], [0.0, 0.0, -3.147], [-1.259, 4.451, -3.147], [0.0, 3.561, -3.147], [-1.259, 0.89, -3.147], [-5.036, 3.561, -3.147], [-6.294, 0.89, -3.147], [-5.036, 0.0, -3.147], [-6.294, -2.67, -3.147], [-2.518, 3.561, -3.147], [-3.777, 0.89, -3.147], [-2.518, 0.0, -3.147], [-3.777, 4.451, -3.147], [-6.294, -1.78, -1.888], [0.0, 6.231, -1.888], [-6.294, 1.78, -1.888], [0.0, 2.67, -1.888], [-3.777, -1.78, -1.888], [-5.036, 2.67, -1.888], [-3.777, 1.78, -1.888], [-5.036, -0.89, -1.888], [-1.259, 5.341, -1.888], [-2.518, 2.67, -1.888], [-1.259, 1.78, -1.888], [-2.518, -0.89, -1.888], [-5.036, 0.0, -0.629], [-6.294, -2.67, -0.629], [-5.036, 3.561, -0.629], [-6.294, 0.89, -0.629], [-2.518, 0.0, -0.629], [-3.777, 4.451, -0.629], [-2.518, 3.561, -0.629], [-3.777, 0.89, -0.629], [0.0, 0.0, -0.629], [-1.259, 4.451, -0.629], [0.0, 3.561, -0.629], [-1.259, 0.89, -0.629], [-3.777, 1.78, 0.629], [-5.036, -0.89, 0.629], [-3.777, -1.78, 0.629], [-5.036, 2.67, 0.629], [-1.259, 1.78, 0.629], [-2.518, -0.89, 0.629], [-1.259, 5.341, 0.629], [-2.518, 2.67, 0.629], [-6.294, -1.78, 0.629], [-7.553, 2.67, 0.629], [-6.294, 1.78, 0.629], [-7.553, -0.89, 0.629], [-2.518, 3.561, 1.888], [-3.777, 0.89, 1.888], [-2.518, 0.0, 1.888], [-3.777, 4.451, 1.888], [0.0, 3.561, 1.888], [-1.259, 0.89, 1.888], [0.0, 0.0, 1.888], [-1.259, 4.451, 1.888], [-5.036, 0.0, 1.888], [-6.294, -2.67, 1.888], [-5.036, 3.561, 1.888], [-6.294, 0.89, 1.888], [-1.259, 5.341, 3.147], [-2.518, 2.67, 3.147], [-1.259, 1.78, 3.147], [-2.518, -0.89, 3.147], [-6.294, 1.78, 3.147], [-7.553, -0.89, 3.147], [-6.294, -1.78, 3.147], [-7.553, 2.67, 3.147], [-3.777, 1.78, 3.147], [-5.036, -0.89, 3.147], [-3.777, -1.78, 3.147], [-5.036, 2.67, 3.147], [-1.255, 4.448, 4.386], [-2.53, -0.0, 4.381], [-3.783, 0.883, 4.386], [0.001, 0.012, 4.392], [-6.291, 0.88, 4.394], [-2.513, 3.559, 4.405], [-5.039, 3.573, 4.401], [-1.252, 0.895, 4.402], [-5.038, -0.02, 4.43], [-6.3, -2.66, 4.438], [-7.544, -0.002, 4.434], [-3.779, 4.445, 4.437], [-1.272, 5.366, 5.59], [-0.004, 6.238, 5.612], [-6.294, 1.785, 5.606], [-2.54, -0.889, 5.614], [-5.035, 2.67, 5.614], [-3.778, 1.778, 5.618], [-2.499, 2.649, 5.649], [-1.239, 1.786, 5.674], [-3.779, 5.324, 5.749], [-0.003, 2.678, 5.768], [-5.044, -0.93, 5.762], [-6.303, -1.774, 5.785], [-2.518, 0.027, 6.796], [-1.306, 4.526, 6.809], [-3.805, 0.891, 6.844], [-6.299, 0.924, 6.842], [-7.544, 3.53, 6.884], [-5.026, 3.49, 6.896], [-1.284, 0.891, 6.897], [-2.448, 3.502, 6.894], [-5.038, 0.011, 6.992], [-6.307, -2.742, 7.072], [-0.021, 3.719, 7.059], [-3.741, 4.283, 7.093], [-1.545, 5.394, 7.937], [-2.373, -0.746, 7.965], [-5.036, 2.536, 7.987], [-3.978, 1.687, 8.012], [-6.299, 1.815, 7.978], [-7.441, 2.633, 8.023], [-1.534, 1.578, 8.161], [-2.166, 2.809, 8.151], [-4.945, -0.373, 8.419], [-6.428, -2.425, 8.536], [-3.715, 4.485, 8.544], [-0.008, 3.544, 8.555], [-2.846, 0.208, 9.753], [-3.734, 2.753, 9.795], [-1.669, 4.55, 9.815], [-0.438, 2.038, 9.862], [-4.961, -1.833, 9.832], [-6.08, 0.654, 9.851], [-7.024, 3.204, 10.006], [-1.178, -0.106, 12.218], [-2.194, 2.436, 12.22], [-4.374, 0.417, 12.212], [-3.272, 4.985, 12.263], [-0.05, 4.461, 12.25], [-5.396, 2.955, 12.271], [-6.527, -1.669, 12.292], [-5.985, 0.64, 14.558], [-7.054, 3.202, 14.585], [-1.652, 4.721, 14.58], [-3.824, 2.698, 14.579], [-0.61, 2.168, 14.557], [-2.75, 0.148, 14.53], [-4.891, -1.881, 14.578], [-0.023, 4.452, 16.932], [-1.141, -0.145, 16.92], [-3.283, 4.963, 16.916], [-5.441, 2.938, 16.973], [-2.197, 2.442, 16.927], [-4.363, 0.39, 16.895], [-6.542, -1.658, 16.896]]}}, {"contact_face": "(110)", "contact_strains_percent": [6.6, -6.7], "area_angstrom2": 53.8, "formula": "C156N24Ta42", "electron_barrier_eV": 2.6, "hole_barrier_eV": 2.7, "interface_energy_J_per_m2": 4.3, "rough_electron_barriers_at_the_semiconductors_upper_and_lower_faces_from_the_field_in_its_middle_eV": [2.66, 2.53], "k_mesh": [4, 4, 1], "largest_force_eV_per_angstrom": 0.174, "relaxation_settled": true, "thickest_mixed_layer_angstrom": 0.0, "contact_atoms": 42, "contact_atoms_over_3.6_angstrom_from_the_semiconductors": 28, "structure_from_the_learned_potential": {"lattice_angstrom": [[2.518, 7.121, 0.0], [-7.553, 0.0, 0.0], [-3.799, -1.529, 32.897]], "species": ["Ta", "Ta", "Ta", "Ta", "Ta", "Ta", "Ta", "Ta", "Ta", "Ta", "Ta", "Ta", "Ta", "Ta", "N", "N", "N", "N", "N", "N", "N", "N", "N", "N", "N", "N", "C", "C", "C", "C", "C", "C", "C", "C", "C", "C", "C", "C", "C", "C", "C", "C", "C", "C", "C", "C", "C", "C", "C", "C", "C", "C", "C", "C", "C", "C", "C", "C", "C", "C", "C", "C", "C", "C", "C", "C", "C", "C", "C", "C", "C", "C", "C", "C", "C", "C", "C", "C", "C", "C", "C", "C", "C", "C", "C", "C", "C", "C", "C", "C", "C", "C", "C", "C", "C", "C", "C", "C", "C", "C", "C", "C", "C", "C", "C", "C", "C", "C", "C", "C", "C", "C", "C", "C", "C", "C", "C", "C", "C", "C", "C", "C", "C", "C", "C", "C", "C", "C", "C", "C", "C", "C", "C", "C", "C", "C", "C", "C", "C", "C", "C", "C", "C", "C", "C", "C", "C", "C", "C", "C", "C", "C", "C", "C", "C", "C", "C", "C", "C", "C", "C", "C", "C", "C", "C", "C", "C", "C", "C", "C", "C", "C", "C", "C", "C", "C", "C", "C", "C", "C", "C", "C", "N", "N", "N", "N", "N", "N", "N", "N", "N", "N", "N", "N", "Ta", "Ta", "Ta", "Ta", "Ta", "Ta", "Ta", "Ta", "Ta", "Ta", "Ta", "Ta", "Ta", "Ta", "Ta", "Ta", "Ta", "Ta", "Ta", "Ta", "Ta", "Ta", "Ta", "Ta", "Ta", "Ta", "Ta", "Ta"], "cartesian_positions_angstrom": [[0.606, 6.828, -13.563], [-4.37, 4.736, -13.561], [-6.922, 0.699, -13.564], [0.642, 3.742, -13.565], [-1.882, 5.782, -13.541], [-1.886, 2.74, -13.481], [-4.397, 1.701, -13.481], [1.89, 5.782, -11.35], [-0.61, 4.696, -11.194], [-3.161, 6.863, -11.193], [-0.536, 1.667, -11.109], [-5.754, 2.773, -11.109], [-3.1, 0.7, -11.034], [-3.189, 3.738, -11.033], [-6.442, 1.097, -9.852], [0.153, 3.343, -9.851], [-0.315, 6.446, -9.398], [-3.464, 5.114, -9.394], [-1.636, 1.662, -9.387], [-4.652, 2.78, -9.385], [-4.061, 1.536, -9.361], [-2.226, 2.907, -9.358], [2.208, 6.334, -9.356], [1.576, 5.23, -9.358], [-1.253, 5.45, -9.268], [-2.527, 6.108, -9.256], [-6.372, 0.795, -8.349], [0.087, 3.656, -8.356], [1.371, 4.444, -8.191], [2.417, 7.118, -8.187], [-4.896, 3.542, -8.167], [-1.391, 0.903, -8.167], [-2.616, 0.004, -8.123], [-3.666, 4.438, -8.117], [-2.597, 7.049, -8.103], [-3.885, 0.868, -8.097], [-1.172, 4.517, -8.11], [-2.398, 3.579, -8.099], [0.015, 2.67, -7.037], [-6.3, 1.791, -7.035], [-5.012, 2.662, -6.932], [1.285, 5.327, -6.927], [-1.268, 1.79, -6.935], [-5.058, 6.23, -6.925], [-3.792, 1.782, -6.894], [0.001, 6.222, -6.897], [-3.769, 5.342, -6.896], [-2.493, 2.668, -6.894], [-2.536, 6.218, -6.858], [-1.237, 5.35, -6.868], [0.01, 3.556, -5.7], [-6.305, 0.887, -5.707], [1.262, 4.442, -5.67], [-5.038, 3.555, -5.666], [-7.551, -0.006, -5.675], [-1.242, 0.893, -5.667], [-3.778, 4.445, -5.649], [-2.507, 0.008, -5.657], [-5.04, 0.005, -5.644], [-3.774, 0.892, -5.647], [-1.25, 4.445, -5.651], [-2.514, 3.554, -5.644], [0.004, 2.658, -4.427], [-6.293, 1.781, -4.431], [1.257, 5.337, -4.408], [-5.04, 2.669, -4.408], [-1.257, 1.779, -4.408], [-5.038, 6.227, -4.41], [-3.777, 5.347, -4.401], [0.007, 6.23, -4.406], [-3.778, 1.784, -4.402], [-2.517, 6.232, -4.393], [-1.253, 5.339, -4.397], [-2.515, 2.667, -4.396], [-2.518, 0.0, -3.147], [-1.259, 4.451, -3.147], [-2.518, 3.561, -3.147], [-3.777, 0.89, -3.147], [-7.553, 0.0, -3.147], [1.259, 4.451, -3.147], [0.0, 3.561, -3.147], [-1.259, 0.89, -3.147], [-5.036, 0.0, -3.147], [-3.777, 4.451, -3.147], [-5.036, 3.561, -3.147], [-6.294, 0.89, -3.147], [-1.259, 1.78, -1.888], [0.0, 6.231, -1.888], [-1.259, 5.341, -1.888], [-2.518, 2.67, -1.888], [-6.294, 1.78, -1.888], [-5.036, 6.231, -1.888], [1.259, 5.341, -1.888], [0.0, 2.67, -1.888], [-3.777, 1.78, -1.888], [-2.518, 6.231, -1.888], [-3.777, 5.341, -1.888], [-5.036, 2.67, -1.888], [0.0, 3.561, -0.629], [-1.259, 0.89, -0.629], [-2.518, 0.0, -0.629], [-1.259, 4.451, -0.629], [-5.036, 3.561, -0.629], [-6.294, 0.89, -0.629], [0.0, 0.0, -0.629], [1.259, 4.451, -0.629], [-2.518, 3.561, -0.629], [-3.777, 0.89, -0.629], [-5.036, 0.0, -0.629], [-3.777, 4.451, -0.629], [1.259, 5.341, 0.629], [0.0, 2.67, 0.629], [-1.259, 1.78, 0.629], [0.0, 6.231, 0.629], [-3.777, 5.341, 0.629], [-5.036, 2.67, 0.629], [-6.294, 1.78, 0.629], [-5.036, 6.231, 0.629], [-1.259, 5.341, 0.629], [-2.518, 2.67, 0.629], [-3.777, 1.78, 0.629], [-2.518, 6.231, 0.629], [-7.553, 0.0, 1.888], [1.259, 4.451, 1.888], [0.0, 3.561, 1.888], [-1.259, 0.89, 1.888], [-5.036, 0.0, 1.888], [-3.777, 4.451, 1.888], [-5.036, 3.561, 1.888], [-6.294, 0.89, 1.888], [-2.518, 0.0, 1.888], [-1.259, 4.451, 1.888], [-2.518, 3.561, 1.888], [-3.777, 0.89, 1.888], [-6.294, 1.78, 3.147], [-5.036, 6.231, 3.147], [1.259, 5.341, 3.147], [0.0, 2.67, 3.147], [-3.777, 1.78, 3.147], [-2.518, 6.231, 3.147], [-3.777, 5.341, 3.147], [-5.036, 2.67, 3.147], [-1.259, 1.78, 3.147], [0.0, 6.231, 3.147], [-1.259, 5.341, 3.147], [-2.518, 2.67, 3.147], [0.008, 0.005, 4.38], [1.259, 4.441, 4.377], [-2.516, 3.57, 4.4], [-5.031, 3.56, 4.391], [-1.25, 0.892, 4.39], [-2.521, 0.002, 4.406], [-3.766, 4.454, 4.403], [-3.78, 0.882, 4.407], [-0.002, 3.571, 4.419], [-6.291, 0.884, 4.419], [-5.033, -0.001, 4.445], [-1.265, 4.45, 4.444], [-5.035, 6.23, 5.599], [1.268, 5.337, 5.596], [-2.517, 2.686, 5.64], [-3.77, 1.774, 5.647], [-1.256, 1.8, 5.642], [-5.037, 2.657, 5.648], [-3.762, 5.352, 5.665], [-0.001, 6.224, 5.672], [0.011, 2.674, 5.69], [-6.303, 1.781, 5.687], [-1.252, 5.341, 5.778], [-2.508, 6.227, 5.781], [2.508, 7.101, 6.814], [1.277, 4.467, 6.81], [-1.277, 0.917, 6.858], [-4.995, 3.549, 6.861], [-3.799, 4.45, 6.886], [-2.476, 0.015, 6.889], [-3.778, 0.908, 6.915], [-2.506, 3.543, 6.913], [0.07, 3.565, 6.979], [-6.37, 0.901, 6.978], [-5.041, 0.092, 7.127], [-1.255, 4.376, 7.134], [-5.066, 6.177, 7.967], [1.276, 5.392, 7.97], [-3.744, 1.888, 8.006], [-2.532, 2.582, 8.017], [-4.07, 5.196, 8.103], [0.29, 6.379, 8.102], [-1.483, 1.695, 8.118], [-4.802, 2.762, 8.119], [-6.765, 1.543, 8.268], [0.473, 2.921, 8.267], [-2.395, 6.914, 8.621], [-1.384, 4.658, 8.627], [-0.698, 0.322, 9.715], [-5.603, 4.126, 9.714], [-0.711, 6.295, 9.886], [-3.077, 5.276, 9.888], [-0.671, 3.293, 9.962], [-5.632, 1.148, 9.964], [-3.156, 2.23, 10.106], [0.64, 5.232, 12.205], [-4.433, 6.323, 12.209], [-1.874, 1.165, 12.277], [-4.436, 3.269, 12.28], [0.62, 2.217, 12.303], [-4.417, 0.17, 12.329], [-1.892, 4.26, 12.33], [-3.156, 2.216, 14.645], [-3.16, 5.286, 14.632], [-5.677, 4.255, 14.608], [-0.637, 3.226, 14.642], [-5.674, 1.202, 14.642], [-0.634, 0.176, 14.61], [-0.634, 6.268, 14.63], [-4.42, 3.24, 17.006], [-4.422, 6.292, 17.021], [0.619, 5.265, 17.005], [-1.9, 4.249, 17.005], [0.621, 2.211, 17.026], [-1.895, 1.181, 17.012], [-4.42, 0.195, 17.014]]}, "structure_relaxed_in_r2scan": {"lattice_angstrom": [[2.518, 7.121, 0.0], [-7.553, 0.0, 0.0], [-3.763, -1.513, 32.858]], "species": ["Ta", "Ta", "Ta", "Ta", "Ta", "Ta", "Ta", "Ta", "Ta", "Ta", "Ta", "Ta", "Ta", "Ta", "N", "N", "N", "N", "N", "N", "N", "N", "N", "N", "N", "N", "C", "C", "C", "C", "C", "C", "C", "C", "C", "C", "C", "C", "C", "C", "C", "C", "C", "C", "C", "C", "C", "C", "C", "C", "C", "C", "C", "C", "C", "C", "C", "C", "C", "C", "C", "C", "C", "C", "C", "C", "C", "C", "C", "C", "C", "C", "C", "C", "C", "C", "C", "C", "C", "C", "C", "C", "C", "C", "C", "C", "C", "C", "C", "C", "C", "C", "C", "C", "C", "C", "C", "C", "C", "C", "C", "C", "C", "C", "C", "C", "C", "C", "C", "C", "C", "C", "C", "C", "C", "C", "C", "C", "C", "C", "C", "C", "C", "C", "C", "C", "C", "C", "C", "C", "C", "C", "C", "C", "C", "C", "C", "C", "C", "C", "C", "C", "C", "C", "C", "C", "C", "C", "C", "C", "C", "C", "C", "C", "C", "C", "C", "C", "C", "C", "C", "C", "C", "C", "C", "C", "C", "C", "C", "C", "C", "C", "C", "C", "C", "C", "C", "C", "C", "C", "C", "C", "N", "N", "N", "N", "N", "N", "N", "N", "N", "N", "N", "N", "Ta", "Ta", "Ta", "Ta", "Ta", "Ta", "Ta", "Ta", "Ta", "Ta", "Ta", "Ta", "Ta", "Ta", "Ta", "Ta", "Ta", "Ta", "Ta", "Ta", "Ta", "Ta", "Ta", "Ta", "Ta", "Ta", "Ta", "Ta"], "cartesian_positions_angstrom": [[0.607, 6.832, -13.585], [-4.381, 4.733, -13.579], [-6.938, 0.688, -13.593], [0.637, 3.762, -13.593], [-1.887, 5.785, -13.53], [-1.889, 2.755, -13.504], [-4.417, 1.686, -13.512], [1.891, 5.787, -11.302], [-0.592, 4.709, -11.216], [-3.18, 6.87, -11.217], [-0.547, 1.681, -11.137], [-5.748, 2.773, -11.139], [-3.117, 0.717, -11.064], [-3.175, 3.736, -11.063], [-6.449, 1.089, -9.849], [0.153, 3.362, -9.849], [-0.314, 6.472, -9.406], [-3.466, 5.099, -9.406], [-1.655, 1.7, -9.385], [-4.64, 2.751, -9.386], [-4.078, 1.52, -9.362], [-2.22, 2.929, -9.361], [2.156, 6.373, -9.364], [1.618, 5.204, -9.363], [-1.251, 5.468, -9.271], [-2.53, 6.105, -9.274], [-6.384, 0.792, -8.366], [0.086, 3.655, -8.366], [1.39, 4.438, -8.194], [2.382, 7.135, -8.192], [-4.893, 3.52, -8.157], [-1.408, 0.928, -8.157], [-2.637, 0.02, -8.124], [-3.663, 4.426, -8.127], [-2.615, 7.038, -8.11], [-3.904, 0.864, -8.106], [-1.164, 4.531, -8.109], [-2.394, 3.586, -8.107], [0.01, 2.669, -7.034], [-6.309, 1.783, -7.037], [-5.024, 2.657, -6.926], [1.279, 5.333, -6.925], [-1.273, 1.794, -6.929], [-5.058, 6.234, -6.926], [-3.802, 1.778, -6.898], [-0.006, 6.231, -6.898], [-3.771, 5.337, -6.9], [-2.493, 2.674, -6.898], [-2.54, 6.214, -6.864], [-1.237, 5.356, -6.864], [0.006, 3.559, -5.703], [-6.301, 0.891, -5.706], [1.26, 4.446, -5.67], [-5.044, 3.552, -5.663], [-7.557, 0.005, -5.675], [-1.253, 0.899, -5.666], [-3.787, 4.444, -5.652], [-2.509, 0.007, -5.653], [-5.043, 0.002, -5.648], [-3.777, 0.89, -5.647], [-1.252, 4.448, -5.647], [-2.519, 3.562, -5.649], [0.002, 2.67, -4.423], [-6.3, 1.781, -4.426], [1.258, 5.342, -4.407], [-5.041, 2.668, -4.407], [-1.255, 1.781, -4.409], [-5.035, 6.235, -4.409], [-3.782, 5.339, -4.4], [0.004, 6.235, -4.401], [-3.777, 1.781, -4.398], [-2.522, 6.231, -4.397], [-1.253, 5.34, -4.396], [-2.516, 2.672, -4.4], [-2.518, 0.0, -3.147], [-1.259, 4.451, -3.147], [-2.518, 3.561, -3.147], [-3.777, 0.89, -3.147], [-7.553, 0.0, -3.147], [1.259, 4.451, -3.147], [0.0, 3.561, -3.147], [-1.259, 0.89, -3.147], [-5.036, 0.0, -3.147], [-3.777, 4.451, -3.147], [-5.036, 3.561, -3.147], [-6.294, 0.89, -3.147], [-1.259, 1.78, -1.888], [0.0, 6.231, -1.888], [-1.259, 5.341, -1.888], [-2.518, 2.67, -1.888], [-6.294, 1.78, -1.888], [-5.036, 6.231, -1.888], [1.259, 5.341, -1.888], [0.0, 2.67, -1.888], [-3.777, 1.78, -1.888], [-2.518, 6.231, -1.888], [-3.777, 5.341, -1.888], [-5.036, 2.67, -1.888], [0.0, 3.561, -0.629], [-1.259, 0.89, -0.629], [-2.518, 0.0, -0.629], [-1.259, 4.451, -0.629], [-5.036, 3.561, -0.629], [-6.294, 0.89, -0.629], [0.0, 0.0, -0.629], [1.259, 4.451, -0.629], [-2.518, 3.561, -0.629], [-3.777, 0.89, -0.629], [-5.036, 0.0, -0.629], [-3.777, 4.451, -0.629], [1.259, 5.341, 0.629], [0.0, 2.67, 0.629], [-1.259, 1.78, 0.629], [0.0, 6.231, 0.629], [-3.777, 5.341, 0.629], [-5.036, 2.67, 0.629], [-6.294, 1.78, 0.629], [-5.036, 6.231, 0.629], [-1.259, 5.341, 0.629], [-2.518, 2.67, 0.629], [-3.777, 1.78, 0.629], [-2.518, 6.231, 0.629], [-7.553, 0.0, 1.888], [1.259, 4.451, 1.888], [0.0, 3.561, 1.888], [-1.259, 0.89, 1.888], [-5.036, 0.0, 1.888], [-3.777, 4.451, 1.888], [-5.036, 3.561, 1.888], [-6.294, 0.89, 1.888], [-2.518, 0.0, 1.888], [-1.259, 4.451, 1.888], [-2.518, 3.561, 1.888], [-3.777, 0.89, 1.888], [-6.294, 1.78, 3.147], [-5.036, 6.231, 3.147], [1.259, 5.341, 3.147], [0.0, 2.67, 3.147], [-3.777, 1.78, 3.147], [-2.518, 6.231, 3.147], [-3.777, 5.341, 3.147], [-5.036, 2.67, 3.147], [-1.259, 1.78, 3.147], [0.0, 6.231, 3.147], [-1.259, 5.341, 3.147], [-2.518, 2.67, 3.147], [0.002, 0.002, 4.381], [1.255, 4.447, 4.381], [-2.518, 3.566, 4.399], [-5.036, 3.556, 4.396], [-1.258, 0.893, 4.394], [-2.527, -0.004, 4.4], [-3.769, 4.457, 4.401], [-3.78, 0.884, 4.399], [-0.004, 3.568, 4.418], [-6.295, 0.883, 4.419], [-5.032, -0.005, 4.448], [-1.267, 4.456, 4.448], [-5.037, 6.229, 5.603], [1.259, 5.345, 5.601], [-2.518, 2.676, 5.633], [-3.78, 1.772, 5.634], [-1.254, 1.8, 5.642], [-5.043, 2.65, 5.644], [-3.761, 5.352, 5.663], [-0.017, 6.222, 5.662], [0.01, 2.673, 5.687], [-6.307, 1.777, 5.687], [-1.263, 5.345, 5.779], [-2.514, 6.23, 5.78], [2.5, 7.102, 6.823], [1.275, 4.47, 6.821], [-1.293, 0.909, 6.859], [-4.999, 3.545, 6.857], [-3.804, 4.447, 6.881], [-2.488, 0.008, 6.879], [-3.788, 0.908, 6.902], [-2.51, 3.538, 6.901], [0.072, 3.557, 6.974], [-6.368, 0.894, 6.975], [-5.046, 0.092, 7.133], [-1.254, 4.356, 7.131], [-5.055, 6.176, 7.98], [1.28, 5.4, 7.977], [-3.764, 1.878, 7.995], [-2.54, 2.568, 7.994], [-4.068, 5.186, 8.091], [0.291, 6.388, 8.089], [-1.495, 1.675, 8.099], [-4.805, 2.776, 8.096], [-6.766, 1.54, 8.25], [0.47, 2.913, 8.251], [-2.394, 6.931, 8.604], [-1.384, 4.643, 8.604], [-0.746, 0.365, 9.732], [-5.552, 4.083, 9.726], [-0.706, 6.272, 9.896], [-3.071, 5.299, 9.897], [-0.652, 3.306, 9.973], [-5.644, 1.143, 9.971], [-3.148, 2.226, 10.068], [0.644, 5.231, 12.196], [-4.425, 6.342, 12.21], [-1.873, 1.17, 12.294], [-4.416, 3.281, 12.288], [0.634, 2.224, 12.284], [-4.396, 0.188, 12.357], [-1.897, 4.26, 12.361], [-3.146, 2.224, 14.618], [-3.155, 5.324, 14.632], [-5.66, 4.265, 14.58], [-0.618, 3.236, 14.637], [-5.67, 1.218, 14.63], [-0.625, 0.188, 14.598], [-0.616, 6.256, 14.628], [-4.4, 3.258, 16.965], [-4.398, 6.298, 16.987], [0.643, 5.286, 16.972], [-1.878, 4.255, 16.964], [0.636, 2.228, 16.988], [-1.877, 1.188, 16.962], [-4.411, 0.23, 16.966]]}}, {"contact_face": "(100)", "contact_strains_percent": [2.2, -3.6], "area_angstrom2": 53.8, "formula": "C180N24Ta40", "electron_barrier_eV": 2.62, "hole_barrier_eV": 2.68, "interface_energy_J_per_m2": 4.9, "k_mesh": [4, 4, 1], "largest_force_eV_per_angstrom": 0.302, "relaxation_settled": true, "thickest_mixed_layer_angstrom": 0.0, "contact_atoms": 40, "contact_atoms_over_3.6_angstrom_from_the_semiconductors": 30, "structure_from_the_learned_potential": {"lattice_angstrom": [[0.0, 7.121, 0.0], [-7.553, 0.0, 0.0], [0.615, 1.499, 35.476]], "species": ["Ta", "Ta", "Ta", "Ta", "Ta", "Ta", "Ta", "Ta", "Ta", "Ta", "N", "N", "N", "N", "N", "N", "N", "N", "N", "N", "N", "N", "C", "C", "C", "C", "C", "C", "C", "C", "C", "C", "C", "C", "C", "C", "C", "C", "C", "C", "C", "C", "C", "C", "C", "C", "C", "C", "C", "C", "C", "C", "C", "C", "C", "C", "C", "C", "C", "C", "C", "C", "C", "C", "C", "C", "C", "C", "C", "C", "C", "C", "C", "C", "C", "C", "C", "C", "C", "C", "C", "C", "C", "C", "C", "C", "C", "C", "C", "C", "C", "C", "C", "C", "C", "C", "C", "C", "C", "C", "C", "C", "C", "C", "C", "C", "C", "C", "C", "C", "C", "C", "C", "C", "C", "C", "C", "C", "C", "C", "C", "C", "C", "C", "C", "C", "C", "C", "C", "C", "C", "C", "C", "C", "C", "C", "C", "C", "C", "C", "C", "C", "C", "C", "C", "C", "C", "C", "C", "C", "C", "C", "C", "C", "C", "C", "C", "C", "C", "C", "C", "C", "C", "C", "C", "C", "C", "C", "C", "C", "C", "C", "C", "C", "C", "C", "C", "C", "C", "C", "C", "C", "C", "C", "C", "C", "C", "C", "C", "C", "C", "C", "C", "C", "C", "C", "C", "C", "C", "C", "C", "C", "N", "N", "N", "N", "N", "N", "N", "N", "N", "N", "N", "N", "Ta", "Ta", "Ta", "Ta", "Ta", "Ta", "Ta", "Ta", "Ta", "Ta", "Ta", "Ta", "Ta", "Ta", "Ta", "Ta", "Ta", "Ta", "Ta", "Ta", "Ta", "Ta", "Ta", "Ta", "Ta", "Ta", "Ta", "Ta", "Ta", "Ta"], "cartesian_positions_angstrom": [[-2.932, 6.848, -13.03], [-4.406, 2.54, -12.992], [-1.311, 3.947, -12.973], [-7.422, 1.147, -12.904], [-5.897, 5.386, -12.916], [-0.806, 6.142, -11.315], [-3.515, 4.626, -11.178], [-5.087, 0.49, -11.136], [-6.551, 3.17, -11.055], [-2.342, 1.877, -10.987], [-3.658, 1.029, -9.771], [-2.711, 3.439, -9.775], [-2.08, 6.31, -9.495], [-5.888, 1.636, -9.43], [-0.254, 2.765, -9.369], [-4.181, 5.246, -9.397], [-5.288, 2.858, -9.382], [-1.086, 1.718, -9.336], [-5.192, 6.153, -9.31], [-1.075, 5.424, -9.265], [-6.377, 5.32, -9.248], [-7.456, 6.216, -9.238], [-3.711, 0.72, -8.367], [-2.598, 3.722, -8.363], [-2.391, 7.079, -8.236], [-1.177, 0.906, -8.157], [-3.903, 4.504, -8.177], [-6.202, 0.893, -8.166], [-1.27, 4.504, -8.144], [-0.076, 3.562, -8.134], [-5.128, 3.561, -8.137], [-5.022, 7.047, -8.12], [-7.476, 0.028, -8.114], [-6.357, 4.451, -8.068], [-2.532, 2.678, -7.042], [-3.763, 1.775, -7.045], [-2.49, 6.222, -6.946], [-5.04, 2.654, -6.938], [-1.258, 1.793, -6.93], [-6.281, 1.784, -6.922], [-3.793, 5.349, -6.916], [-0.01, 2.668, -6.905], [-1.254, 5.351, -6.891], [-5.039, 6.223, -6.87], [-7.539, 6.249, -6.865], [-6.313, 5.338, -6.849], [-3.769, 0.895, -5.714], [-2.522, 3.566, -5.71], [-2.52, 7.126, -5.685], [-1.273, 0.905, -5.662], [-3.776, 4.446, -5.67], [-1.258, 4.454, -5.66], [-5.029, 3.551, -5.665], [-5.032, 0.009, -5.654], [-6.292, 0.898, -5.653], [-6.294, 4.447, -5.629], [-0.001, 3.558, -5.644], [-0.005, 0.015, -5.64], [-3.772, 1.785, -4.428], [-2.52, 2.67, -4.431], [-1.264, 1.786, -4.404], [-2.522, 6.231, -4.414], [-1.265, 5.342, -4.4], [-3.774, 5.34, -4.408], [-6.293, 1.786, -4.4], [-5.031, 2.668, -4.413], [-5.03, 6.235, -4.402], [-6.293, 5.345, -4.388], [-0.002, 2.668, -4.399], [-7.558, 6.233, -4.396], [0.0, 0.0, -3.147], [-1.259, 4.451, -3.147], [0.0, 3.561, -3.147], [-1.259, 0.89, -3.147], [-5.036, 0.0, -3.147], [-6.294, 4.451, -3.147], [-5.036, 3.561, -3.147], [-6.294, 0.89, -3.147], [-2.518, 0.0, -3.147], [-3.777, 4.451, -3.147], [-2.518, 3.561, -3.147], [-3.777, 0.89, -3.147], [-6.294, 1.78, -1.888], [0.0, 6.231, -1.888], [-6.294, 5.341, -1.888], [0.0, 2.67, -1.888], [-3.777, 1.78, -1.888], [-5.036, 6.231, -1.888], [-3.777, 5.341, -1.888], [-5.036, 2.67, -1.888], [-1.259, 1.78, -1.888], [-2.518, 6.231, -1.888], [-1.259, 5.341, -1.888], [-2.518, 2.67, -1.888], [-5.036, 3.561, -0.629], [-6.294, 0.89, -0.629], [-5.036, 0.0, -0.629], [-6.294, 4.451, -0.629], [-2.518, 3.561, -0.629], [-3.777, 0.89, -0.629], [-2.518, 0.0, -0.629], [-3.777, 4.451, -0.629], [0.0, 3.561, -0.629], [-1.259, 0.89, -0.629], [0.0, 0.0, -0.629], [-1.259, 4.451, -0.629], [-3.777, 5.341, 0.629], [-5.036, 2.67, 0.629], [-3.777, 1.78, 0.629], [-5.036, 6.231, 0.629], [-1.259, 5.341, 0.629], [-2.518, 2.67, 0.629], [-1.259, 1.78, 0.629], [-2.518, 6.231, 0.629], [-6.294, 5.341, 0.629], [-7.553, 2.67, 0.629], [-6.294, 1.78, 0.629], [-7.553, 6.231, 0.629], [-2.518, 0.0, 1.888], [-3.777, 4.451, 1.888], [-2.518, 3.561, 1.888], [-3.777, 0.89, 1.888], [0.0, 0.0, 1.888], [-1.259, 4.451, 1.888], [0.0, 3.561, 1.888], [-1.259, 0.89, 1.888], [-5.036, 0.0, 1.888], [-6.294, 4.451, 1.888], [-5.036, 3.561, 1.888], [-6.294, 0.89, 1.888], [-1.259, 1.78, 3.147], [-2.518, 6.231, 3.147], [-1.259, 5.341, 3.147], [-2.518, 2.67, 3.147], [-6.294, 1.78, 3.147], [-7.553, 6.231, 3.147], [-6.294, 5.341, 3.147], [-7.553, 2.67, 3.147], [-3.777, 1.78, 3.147], [-5.036, 6.231, 3.147], [-3.777, 5.341, 3.147], [-5.036, 2.67, 3.147], [-5.034, 0.002, 4.402], [-3.773, 4.45, 4.406], [-2.511, 3.564, 4.404], [-2.519, 0.002, 4.406], [-5.032, 3.562, 4.408], [0.005, 3.56, 4.402], [-3.778, 0.89, 4.403], [-1.25, 4.449, 4.404], [-1.258, 0.888, 4.404], [-6.291, 4.448, 4.404], [-7.55, 0.002, 4.408], [-6.292, 0.889, 4.41], [-1.252, 1.779, 5.659], [-2.514, 2.668, 5.658], [-5.034, 6.233, 5.655], [-2.514, 6.23, 5.66], [-3.775, 5.342, 5.658], [-3.775, 1.778, 5.66], [-1.258, 5.337, 5.667], [-7.546, 2.673, 5.658], [-5.031, 2.671, 5.666], [-6.288, 5.339, 5.667], [-7.55, 6.227, 5.671], [-6.289, 1.783, 5.67], [-1.253, 0.891, 6.912], [-2.513, 3.561, 6.912], [-2.508, 0.0, 6.909], [-5.035, -0.003, 6.911], [-3.77, 4.448, 6.908], [-3.773, 0.886, 6.911], [-7.547, 3.557, 6.918], [-1.25, 4.444, 6.921], [-5.032, 3.56, 6.93], [-6.293, 4.447, 6.93], [-7.554, -0.004, 6.941], [-6.294, 0.884, 6.93], [-3.798, 5.343, 8.152], [-1.229, 1.787, 8.156], [-5.006, 6.226, 8.164], [-2.541, 2.668, 8.165], [-2.483, 6.224, 8.16], [-3.749, 1.784, 8.164], [-0.026, 2.674, 8.167], [-1.278, 5.342, 8.179], [-5.064, 2.664, 8.199], [-6.268, 1.789, 8.196], [-6.318, 5.341, 8.201], [-7.516, 6.229, 8.218], [-2.327, 0.01, 9.37], [-3.95, 4.456, 9.376], [-3.579, 0.889, 9.38], [-4.838, 7.101, 9.387], [-1.088, 0.913, 9.393], [-2.702, 3.554, 9.403], [-0.173, 3.542, 9.415], [-1.454, 4.461, 9.437], [-6.491, 4.44, 9.445], [-6.091, 0.904, 9.452], [-5.222, 3.562, 9.456], [-7.35, 0.026, 9.48], [-4.604, 6.349, 10.63], [-0.323, 2.774, 10.629], [-3.349, 1.566, 10.628], [-0.977, 1.648, 10.64], [-4.136, 5.142, 10.639], [-3.03, 2.847, 10.657], [-2.121, 6.506, 10.662], [-1.742, 5.231, 10.679], [-6.805, 5.121, 10.7], [-5.364, 2.902, 10.783], [-5.746, 1.548, 10.783], [-7.034, 6.439, 10.777], [-2.208, 0.98, 12.276], [-3.841, 3.9, 12.324], [-5.487, 7.092, 12.34], [-6.751, 2.685, 12.383], [-0.614, 5.454, 12.385], [-3.069, 6.117, 14.132], [-1.53, 3.298, 14.152], [-5.985, 4.788, 14.167], [-4.503, 1.884, 14.194], [-0.037, 0.531, 14.198], [-5.304, 6.915, 15.811], [-3.766, 4.033, 15.797], [-2.268, 1.152, 15.813], [-0.753, 5.45, 15.795], [-6.806, 2.655, 15.815], [-7.56, 0.487, 17.502], [-6.036, 4.764, 17.496], [-4.534, 1.902, 17.495], [-3.021, 6.168, 17.492], [-1.511, 3.333, 17.496], [-2.272, 1.187, 19.185], [-0.747, 5.469, 19.188], [-6.796, 2.625, 19.18], [-5.286, 6.893, 19.184], [-3.778, 4.044, 19.185], [-4.564, 1.884, 20.871], [-3.015, 6.169, 20.879], [-1.509, 3.345, 20.838], [-7.549, 0.495, 20.891], [-6.031, 4.77, 20.881]]}, "structure_relaxed_in_r2scan": {"lattice_angstrom": [[0.0, 7.121, 0.0], [-7.553, 0.0, 0.0], [0.63, 1.431, 35.456]], "species": ["Ta", "Ta", "Ta", "Ta", "Ta", "Ta", "Ta", "Ta", "Ta", "Ta", "N", "N", "N", "N", "N", "N", "N", "N", "N", "N", "N", "N", "C", "C", "C", "C", "C", "C", "C", "C", "C", "C", "C", "C", "C", "C", "C", "C", "C", "C", "C", "C", "C", "C", "C", "C", "C", "C", "C", "C", "C", "C", "C", "C", "C", "C", "C", "C", "C", "C", "C", "C", "C", "C", "C", "C", "C", "C", "C", "C", "C", "C", "C", "C", "C", "C", "C", "C", "C", "C", "C", "C", "C", "C", "C", "C", "C", "C", "C", "C", "C", "C", "C", "C", "C", "C", "C", "C", "C", "C", "C", "C", "C", "C", "C", "C", "C", "C", "C", "C", "C", "C", "C", "C", "C", "C", "C", "C", "C", "C", "C", "C", "C", "C", "C", "C", "C", "C", "C", "C", "C", "C", "C", "C", "C", "C", "C", "C", "C", "C", "C", "C", "C", "C", "C", "C", "C", "C", "C", "C", "C", "C", "C", "C", "C", "C", "C", "C", "C", "C", "C", "C", "C", "C", "C", "C", "C", "C", "C", "C", "C", "C", "C", "C", "C", "C", "C", "C", "C", "C", "C", "C", "C", "C", "C", "C", "C", "C", "C", "C", "C", "C", "C", "C", "C", "C", "C", "C", "C", "C", "C", "C", "N", "N", "N", "N", "N", "N", "N", "N", "N", "N", "N", "N", "Ta", "Ta", "Ta", "Ta", "Ta", "Ta", "Ta", "Ta", "Ta", "Ta", "Ta", "Ta", "Ta", "Ta", "Ta", "Ta", "Ta", "Ta", "Ta", "Ta", "Ta", "Ta", "Ta", "Ta", "Ta", "Ta", "Ta", "Ta", "Ta", "Ta"], "cartesian_positions_angstrom": [[-2.936, 6.89, -13.033], [-4.414, 2.571, -13.018], [-1.351, 3.957, -13.004], [-7.428, 1.128, -12.892], [-5.917, 5.379, -12.924], [-0.82, 6.132, -11.364], [-3.515, 4.646, -11.192], [-5.084, 0.497, -11.116], [-6.534, 3.102, -11.022], [-2.333, 1.888, -10.974], [-3.646, 1.012, -9.787], [-2.68, 3.448, -9.799], [-2.071, 6.31, -9.514], [-5.89, 1.597, -9.447], [-0.268, 2.825, -9.375], [-4.174, 5.233, -9.379], [-5.252, 2.827, -9.373], [-1.043, 1.703, -9.368], [-5.189, 6.132, -9.312], [-1.072, 5.404, -9.289], [-6.371, 5.314, -9.248], [-7.445, 6.212, -9.249], [-3.704, 0.714, -8.383], [-2.598, 3.722, -8.373], [-2.382, 7.069, -8.249], [-1.174, 0.911, -8.172], [-3.907, 4.495, -8.17], [-6.202, 0.884, -8.177], [-1.275, 4.516, -8.138], [-0.087, 3.567, -8.134], [-5.138, 3.543, -8.142], [-5.017, 7.034, -8.123], [-7.475, 0.017, -8.116], [-6.365, 4.452, -8.072], [-2.536, 2.675, -7.049], [-3.766, 1.765, -7.04], [-2.496, 6.228, -6.945], [-5.046, 2.649, -6.934], [-1.253, 1.794, -6.936], [-6.284, 1.776, -6.922], [-3.789, 5.344, -6.911], [-0.01, 2.668, -6.905], [-1.258, 5.359, -6.88], [-5.034, 6.21, -6.869], [-7.533, 6.25, -6.859], [-6.314, 5.333, -6.843], [-3.771, 0.89, -5.71], [-2.523, 3.555, -5.708], [-2.517, 7.127, -5.687], [-1.267, 0.903, -5.665], [-3.771, 4.445, -5.671], [-1.26, 4.444, -5.657], [-5.026, 3.548, -5.659], [-5.034, 0.005, -5.654], [-6.293, 0.894, -5.656], [-6.296, 4.438, -5.628], [-0.001, 3.554, -5.646], [-0.0, 0.016, -5.638], [-3.774, 1.779, -4.426], [-2.52, 2.667, -4.424], [-1.264, 1.78, -4.408], [-2.52, 6.233, -4.414], [-1.264, 5.338, -4.403], [-3.775, 5.336, -4.407], [-6.292, 1.781, -4.405], [-5.03, 2.666, -4.406], [-5.031, 6.233, -4.399], [-6.291, 5.338, -4.391], [-0.003, 2.666, -4.399], [-7.556, 6.232, -4.396], [0.0, 0.0, -3.147], [-1.259, 4.451, -3.147], [0.0, 3.561, -3.147], [-1.259, 0.89, -3.147], [-5.036, 0.0, -3.147], [-6.294, 4.451, -3.147], [-5.036, 3.561, -3.147], [-6.294, 0.89, -3.147], [-2.518, 0.0, -3.147], [-3.777, 4.451, -3.147], [-2.518, 3.561, -3.147], [-3.777, 0.89, -3.147], [-6.294, 1.78, -1.888], [0.0, 6.231, -1.888], [-6.294, 5.341, -1.888], [0.0, 2.67, -1.888], [-3.777, 1.78, -1.888], [-5.036, 6.231, -1.888], [-3.777, 5.341, -1.888], [-5.036, 2.67, -1.888], [-1.259, 1.78, -1.888], [-2.518, 6.231, -1.888], [-1.259, 5.341, -1.888], [-2.518, 2.67, -1.888], [-5.036, 3.561, -0.629], [-6.294, 0.89, -0.629], [-5.036, 0.0, -0.629], [-6.294, 4.451, -0.629], [-2.518, 3.561, -0.629], [-3.777, 0.89, -0.629], [-2.518, 0.0, -0.629], [-3.777, 4.451, -0.629], [0.0, 3.561, -0.629], [-1.259, 0.89, -0.629], [0.0, 0.0, -0.629], [-1.259, 4.451, -0.629], [-3.777, 5.341, 0.629], [-5.036, 2.67, 0.629], [-3.777, 1.78, 0.629], [-5.036, 6.231, 0.629], [-1.259, 5.341, 0.629], [-2.518, 2.67, 0.629], [-1.259, 1.78, 0.629], [-2.518, 6.231, 0.629], [-6.294, 5.341, 0.629], [-7.553, 2.67, 0.629], [-6.294, 1.78, 0.629], [-7.553, 6.231, 0.629], [-2.518, 0.0, 1.888], [-3.777, 4.451, 1.888], [-2.518, 3.561, 1.888], [-3.777, 0.89, 1.888], [0.0, 0.0, 1.888], [-1.259, 4.451, 1.888], [0.0, 3.561, 1.888], [-1.259, 0.89, 1.888], [-5.036, 0.0, 1.888], [-6.294, 4.451, 1.888], [-5.036, 3.561, 1.888], [-6.294, 0.89, 1.888], [-1.259, 1.78, 3.147], [-2.518, 6.231, 3.147], [-1.259, 5.341, 3.147], [-2.518, 2.67, 3.147], [-6.294, 1.78, 3.147], [-7.553, 6.231, 3.147], [-6.294, 5.341, 3.147], [-7.553, 2.67, 3.147], [-3.777, 1.78, 3.147], [-5.036, 6.231, 3.147], [-3.777, 5.341, 3.147], [-5.036, 2.67, 3.147], [-5.038, 0.003, 4.406], [-3.778, 4.452, 4.402], [-2.518, 3.561, 4.403], [-2.516, 0.002, 4.403], [-5.04, 3.562, 4.41], [-0.002, 3.562, 4.406], [-3.777, 0.891, 4.406], [-1.26, 4.455, 4.41], [-1.256, 0.892, 4.407], [-6.298, 4.456, 4.409], [-7.55, 0.001, 4.411], [-6.295, 0.894, 4.409], [-1.261, 1.786, 5.661], [-2.519, 2.68, 5.665], [-5.037, 6.238, 5.666], [-2.521, 6.237, 5.664], [-3.779, 5.342, 5.658], [-3.78, 1.787, 5.661], [-1.256, 5.35, 5.667], [-7.554, 2.675, 5.666], [-5.039, 2.677, 5.674], [-6.293, 5.347, 5.671], [-7.55, 6.235, 5.676], [-6.297, 1.786, 5.671], [-1.262, 0.898, 6.92], [-2.516, 3.571, 6.92], [-2.521, 0.008, 6.917], [-5.041, 0.008, 6.923], [-3.776, 4.457, 6.918], [-3.782, 0.898, 6.916], [-7.554, 3.57, 6.922], [-1.258, 4.461, 6.925], [-5.04, 3.572, 6.934], [-6.3, 4.459, 6.934], [-7.554, 0.011, 6.936], [-6.298, 0.898, 6.938], [-3.81, 5.346, 8.165], [-1.23, 1.795, 8.166], [-5.012, 6.231, 8.167], [-2.545, 2.675, 8.167], [-2.497, 6.232, 8.165], [-3.757, 1.795, 8.17], [-0.028, 2.68, 8.173], [-1.286, 5.35, 8.188], [-5.068, 2.673, 8.197], [-6.269, 1.788, 8.205], [-6.324, 5.343, 8.206], [-7.527, 6.235, 8.21], [-2.334, 0.018, 9.378], [-3.962, 4.451, 9.386], [-3.586, 0.909, 9.393], [-4.843, 7.106, 9.397], [-1.087, 0.908, 9.4], [-2.705, 3.567, 9.398], [-0.19, 3.553, 9.43], [-1.465, 4.481, 9.44], [-6.493, 4.448, 9.468], [-6.108, 0.894, 9.466], [-5.229, 3.545, 9.461], [-7.368, 0.015, 9.478], [-4.551, 6.375, 10.625], [-0.376, 2.807, 10.658], [-3.317, 1.6, 10.631], [-0.943, 1.611, 10.659], [-4.172, 5.122, 10.641], [-2.972, 2.883, 10.649], [-2.141, 6.521, 10.666], [-1.771, 5.23, 10.681], [-6.739, 5.122, 10.721], [-5.35, 2.881, 10.782], [-5.778, 1.521, 10.783], [-7.054, 6.448, 10.773], [-2.216, 0.917, 12.266], [-3.866, 3.861, 12.306], [-5.528, 7.067, 12.329], [-6.755, 2.615, 12.4], [-0.577, 5.412, 12.379], [-3.073, 6.072, 14.107], [-1.528, 3.286, 14.152], [-6.015, 4.737, 14.164], [-4.514, 1.829, 14.17], [-0.056, 0.474, 14.21], [-5.316, 6.871, 15.81], [-3.785, 3.998, 15.769], [-2.278, 1.123, 15.794], [-0.764, 5.423, 15.807], [-6.812, 2.613, 15.811], [-7.547, 0.448, 17.493], [-6.043, 4.708, 17.484], [-4.526, 1.859, 17.464], [-3.034, 6.154, 17.463], [-1.513, 3.302, 17.455], [-2.255, 1.168, 19.187], [-0.759, 5.434, 19.183], [-6.799, 2.564, 19.185], [-5.284, 6.841, 19.183], [-3.802, 4.014, 19.168], [-4.546, 1.851, 20.853], [-3.04, 6.134, 20.829], [-1.513, 3.307, 20.82], [-7.545, 0.44, 20.881], [-6.048, 4.697, 20.864]]}}], "run_times": ["structure search with the learned potential PET-MAD, 4 runs (126 to 244 atoms): 1,102 to 2,149 s each on 16 vCPUs (AMD EPYC, Intel Xeon).", "r²SCAN relaxation in our DFT code, 3 runs (222 to 244 atoms): 331 to 529 s each on 16 vCPUs (AMD EPYC).", "r²SCAN single point in our DFT code, 3 runs (222 to 244 atoms): 922 to 1,839 s each on 16 vCPUs (AMD EPYC, Intel Xeon)."]}